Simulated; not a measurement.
{"formula": "CaNb2O6", "space_group": "P-31m", "property": "band gap", "method": {"name": "HSE06, without phonons or spin–orbit coupling, but for the values that name the coupling", "program": "dft", "known_error": "In our tests on 35 oxides of early transition metals to which it gave over 4 eV, HSE06's gap was always wider than the measured one, mostly an edge of absorption, by 1.0 eV on average."}, "structure": {"cell": {"a": 5.276, "c": 4.953}, "sites": [["Ca", "1a", 0, 0, 0], ["Nb", "2d", "1/3", "2/3", 0.5], ["O", "6k", 0.3695, 0, 0.2829]], "relaxed_in": "r²SCAN", "starting_structure": "a calculated one from the Open Quantum Materials Database"}, "values": {"band_gap_eV": 5.17, "gap_type": "direct", "valence_top_at": "M", "conduction_bottom_at": "M", "least_direct_gap_eV": 5.17, "band_gap_with_spin_orbit_eV": 5.17}, "ground_state": {"method": "r²SCAN", "program": "dft", "energy_above_hull_meV_per_atom": 47, "band_gap_eV": 4.09, "magnetic_order": "none"}, "notes_on_the_results": {"notes": ["Spin–orbit coupling doesn't change the gap in r²SCAN on this structure, and so is taken not to change HSE06's.", "The remaining notes are on the crystal's structure and ground state.", "The crystal lies 47 meV per atom above another structure of this formula, a measured one (COD 9000191) in space group Pbcn."]}, "run_times": {"this_property": ["HSE06 single point (9 atoms, 4×4×4 k-mesh): 14 s on 16 vCPUs (AMD EPYC).", "r²SCAN+SOC single point with band energies (9 atoms, 96 k-points, with a search for the band edges): 41 s on 16 vCPUs (Intel Xeon).", "Together these used 15 vCPU-minutes.", "Of these, the runs added for a study of the band edges with spin–orbit coupling used 11 vCPU-minutes."]}}